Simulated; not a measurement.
{"formula": "Ru4RhPt4", "space_group": "I4/mmm", "property": "relaxed structure and formation energy", "method": {"name": "r²SCAN", "program": "dft", "known_error": "On alloys and other crystals with few anions or none in our tests, it missed measured formation enthalpies by 0.05 eV per atom and volumes by 1.5% on average. Its competing phases and elements may have used any of our builds. Put on one zero, their energies agreed within 0.13 meV per atom in nine of ten, but about one magnetic run in fifty ended in another state."}, "notes": ["A learned potential took the relaxation's first steps, and DFT finished it. No distortion of lower symmetry was looked for, except any that an order of spins or orbitals brings, so the crystal may be unstable against one.", "The values with spin–orbit coupling rest on a further run, with no atom moved. All the others leave it out.", "The hull is built from a list of measured and predicted phases of these elements, in the same method. Most of those were relaxed by a learned potential and then loosely by DFT, which in a few left the potential's cell as it was.", "In our tests the cohesive energies of 22 transition metals missed by 0.4 eV per atom on average, and a compound carries its elements' errors in proportion.", "The states at the Fermi level are averaged over about 0.1 eV.", "The formation energy is relative to hcp Ru, fcc Rh and fcc Pt.", "Our list of phases has no other structure of this formula, so none was compared."], "structure": {"cell": {"a": 8.196, "c": 3.834}, "sites": [["Ru", "8i", 0.3452, 0, 0], ["Rh", "2a", 0, 0, 0], ["Pt", "8h", 0.3321, 0.3321, 0]], "relaxed_in": "r²SCAN", "before_relaxation": {"source": "a calculated one from the Alexandria database", "space_group": "I4/mmm", "cell": {"a": 8.268, "c": 3.867}, "sites": [["Ru", "8i", 0.3442, 0, 0], ["Rh", "2a", 0, 0, 0], ["Pt", "8h", 0.3318, 0.3318, 0]]}}, "values": {"formation_energy_eV_per_atom": -0.027, "energy_above_hull_meV_per_atom": 11, "cohesive_energy_eV_per_atom": 5.95, "band_gap_eV": 0.0, "states_at_fermi_level_per_eV_per_atom": 0.92, "unenhanced_sommerfeld_coefficient_mJ_per_K2_per_mol_of_atoms": 2.16, "density_g_per_cm3": 16.61, "volume_Å3_per_atom": 14.31, "magnetic_order": "none", "formation_energy_with_spin_orbit_eV_per_atom": -0.026, "band_gap_with_spin_orbit_eV": 0.0, "states_at_fermi_level_with_spin_orbit_per_eV_per_atom": 0.93, "dimensions_of_bonding": 3, "is_polar": false, "nearest_neighbours_Å": {"Ru–Ru": 2.54, "Pt–Pt": 2.7, "Rh–Pt": 2.73}, "neighbours": {"Ru": "5 Ru (1 at 2.54 and 4 at 2.63 Å), 6 Pt (2 at 2.72 and 4 at 2.77 Å) and 1 Rh at 2.83 Å [cuboctahedron]", "Rh": "8 Pt at 2.73 Å and 4 Ru at 2.83 Å [cuboctahedron]", "Pt": "4 Pt (2 at 2.70 and 2 at 2.75 Å), 6 Ru (2 at 2.72 and 4 at 2.77 Å) and 2 Rh at 2.73 Å [cuboctahedron]"}, "shortest_distances_of_other_pairs_Å": {"Rh–Rh": 3.83}, "lowest_mixture_of_other_formulas": [{"formula": "RuPt", "space_group": "P4/nmm", "share_of_atoms": 0.711, "formation_energy_eV_per_atom": -0.037, "structure_is_from": "Alexandria"}, {"formula": "Ru3Rh5Pt4", "space_group": "Pmm2", "share_of_atoms": 0.267, "formation_energy_eV_per_atom": -0.043, "structure_is_from": "our own calculations"}, {"formula": "Ru", "share_of_atoms": 0.022}], "energy_above_that_mixture_meV_per_atom": 11}, "notes_on_the_results": {"notes": ["No lower state came from starting with parallel or opposed spins."]}, "run_times": {"relaxation_and_ground_state": ["The learned potential PET-MAD, first guess at the structure, which DFT may not use (9 atoms): 17 s on 4 vCPUs (AMD EPYC).", "r²SCAN single point, 13 runs: from 9 s (9 atoms, 81 k-points, spin-polarised) to 27 s (18 atoms, 160 k-points, spin-polarised, light settings) on 4 vCPUs (AMD EPYC), summing to 3.8 min.", "r²SCAN single point, 3 runs (spin-polarised, light settings): from 15 s (18 atoms, 160 k-points) to 21 s (18 atoms, 180 k-points) on 16 vCPUs (AMD EPYC), summing to 56 s.", "r²SCAN relaxation (9 atoms, 320 k-points, 5 steps): 18 s on 4 vCPUs (AMD EPYC).", "r²SCAN single point with band energies (9 atoms, 360 k-points, bands at 159 k-points): 23 s on 4 vCPUs (AMD EPYC).", "r²SCAN single point with density of states (9 atoms, 192 k-points, 1,536-point k-mesh for the density of states): 22 s on 4 vCPUs (AMD EPYC).", "r²SCAN+SOC single point with density of states (9 atoms, 192 k-points, 1,536-point k-mesh for the density of states): 24 s on 16 vCPUs (AMD EPYC).", "Together these used 42 vCPU-minutes."]}}